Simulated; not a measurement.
{"formula": "Rh2CuGe", "space_group": "P4/mmm", "property": "plasma frequency and Fermi velocity", "method": {"name": "r²SCAN", "program": "The DFT code and BoltzTraP2 26.3.1", "known_error": "In our tests on 28 metals, its plasma frequencies missed the measured ones by 13% in the median and were mostly too high, most of all in the magnets Fe and FeSn, at 1.7 and 2.6 times the measured."}, "notes": ["BoltzTraP2 interpolated the bands from 336 irreducible k-points. The sums over the Fermi surface are at 300 K, without spin–orbit coupling. The plasma frequency is Drude's, unscreened. All electrons are taken to have one mean free path λ, which isn't calculated. Correlations that make electrons heavier are left out."], "values": {"plasma_frequency_eV": 3.7, "rms_fermi_velocity_1e5_m_per_s": 3.55, "resistivity_times_mean_free_path_1e-16_ohm_m2": 14.4, "lowest_plasma_frequency_eV": 3.42, "highest_plasma_frequency_eV": 4.21, "resistivity_times_mean_free_path_along_best_axis_1e-16_ohm_m2": 11.2, "resistivity_times_mean_free_path_along_worst_axis_1e-16_ohm_m2": 16.7}, "structure": {"cell": {"a": 4.211, "c": 2.963}, "sites": [["Rh", "2e", 0, 0.5, 0.5], ["Cu", "1a", 0, 0, 0], ["Ge", "1c", 0.5, 0.5, 0]], "relaxed_in": "r²SCAN", "starting_structure": "a calculated one from the Open Quantum Materials Database"}, "ground_state": {"method": "r²SCAN", "program": "dft", "energy_above_hull_meV_per_atom": 90, "magnetic_order": "none"}, "notes_on_the_results": {"notes": ["The plasma frequency is 3.42 eV in the ab plane and 4.21 along c, with a root mean square of 3.70. On their own k-mesh, these sums have 0.55 states per eV and atom at the Fermi level.", "The resistivity times λ is 16.7 × 10⁻¹⁶ Ω m² in the ab plane and 11.2 along c, with a harmonic mean of 14.4.", "The remaining notes are on the crystal's structure and ground state.", "The crystal lies 90 meV per atom above another structure of this formula, one from the Materials Project in space group Fm-3m."]}, "run_times": {"this_property": ["r²SCAN single point with band energies, 3 runs (4 atoms, 800 k-points): from 6 s (bands at 150 k-points) to 16 s (bands at 336 k-points) on 4 vCPUs (Intel Xeon), summing to 36 s.", "BoltzTraP2, band interpolation and Boltzmann transport, 2 runs (4 atoms, 5 bands): 5 s (150 irreducible k-points) and 5 s (336 irreducible k-points) on 4 vCPUs (AMD EPYC).", "Together these used 3.1 vCPU-minutes."]}}